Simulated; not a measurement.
{"property": "binding energies and charge levels of a defect pair", "host": "zinc-blende InP", "formula": "InP", "space_group": "F-43m", "defect": "Mg on a site of In next to Si on a site of In", "symbol": "Mg_In–Si_In", "method": "The defects' values and the gaps are calculated by DFT, and not measured. The main ones are the hybrid HSE06's, with r²SCAN's beside them where those were obtained. The program is the DFT code, a plane-wave PAW code, at 420 eV, with one mean-value k-point in each supercell. In every functional the cell is held at r²SCAN's lattice, and the host's sites and the distances between them are r²SCAN's. At each charge r²SCAN relaxed many starts in the small cell (sites, bonds made or broken, spins and random moves), and the best of those in the main cell. HSE06 then relaxed the best few at the charges that might be stable, with further starts where a carrier might settle on one atom. In the main cell the lowest states' energies add r²SCAN's change from that k-point to a 2×2×2 mesh. Charged cells have Kumagai and Oba's correction (Phys. Rev. B 89, 195205), by our own code, with the static permittivity. Band edges are the perfect crystal's in the same functional, a hybrid's from a coarse mesh plus r²SCAN's change to a fine one, and they aren't shifted to the measured gap. As a check of the size, r²SCAN's lowest structures were relaxed again in the large cell. There is no spin–orbit coupling, dispersion term or vibrational energy. Each run's spin is collinear and fixed. Open shells with no net spin were tried only on dangling bonds in a covalent crystal, or where some moments had turned over by themselves. Holes on separate anions were mostly tried only with parallel spins, so their net spin is undecided.", "known_error": "Against 60 measured levels of pairs, most of them in Si and none a deep one in an oxide, this method's HSE06 missed by 0.09 eV on average and by at most 0.42, so close levels or spins may be in the wrong order, and 14 of the 60 came out metastable or at or beyond a band's edge. Against 18 measured binding energies HSE06 missed by 0.21 eV on average and by at most 0.74, nearly always binding too strongly. Other functionals' values weren't checked against measurements. Levels in wide-gap oxides and nitrides are probably less sure, since they move with the share of exact exchange. The large cell moved about 95% of r²SCAN's levels and bindings by 0.09 eV or less, though it tends to move a layered host's further. Searching 61 defects again, with three times the random moves, found a lower state in HSE06 for 5 of them, by 0.2 to 0.5 eV, and at 7 of 183 stable charges.", "definitions": "The two parts are nearest neighbours of their kinds of site, and an interstitial lies beside its partner or on an atom beside it. A binding energy is the separate parts' energy less the pair's, so it's positive where they attract. At a fixed charge the parts share it in the cheapest way that their counted states allow, which may leave a hole (h⁺) or an electron (e⁻) to the crystal. At a given Fermi level each has its own stable charge, and electrons come and go at that level. A neutral defect is the lowest of its neutral state and its charged ones with their carriers given to the crystal, at the band's edge or self-trapped. Each charge has the lowest sites, shape and spin that were found for it, so a level may join states on unlike sites. Levels are thermodynamic. Stable charges, structures and unlabelled values are HSE06's. A level at or just beyond an edge is of a localised state, and may lie inside the real gap, above all where HSE06's is too narrow. Another functional's values are for the same charges, from its own valence band, and may lie outside its own gap. They're left out where no such state was obtained in it, or its lowest isn't counted. A state isn't counted if a carrier has over 30% of its weight spread on the far half of the atoms, so shallow, hydrogen-like levels are missing, and such a donor or acceptor shows as charged across the gap. Nor is one in which the host breaks down at an extreme charge, by joining its anions with more holes than the parts bring or by further atoms leaving their sites, though most that have a milder charge's shape do count, as do most pairs with v_O at +2. Such states weren't searched in full. A state's energy is its cell's less the perfect cell's, with its electrons exchanged at the valence band's top and no reservoir for its atoms. Its nearest atoms are in Å from its middle. An atom's moment is the spin in its share of the cell, which can be a neighbour's dangling bond's. A small v is a vacancy.", "notes_with_values_in_HSE06_unless_they_name_another_method": [], "band_gap_eV": {"HSE06": 1.35, "r2SCAN": 1.03}, "binding_energies": {"at_fixed_charge": [{"reaction": "Mg_In(-1) + Si_In(+1) → Mg_In–Si_In(0)", "binding_eV": {"HSE06": 0.32, "r2SCAN": 0.31, "r2SCAN_in_the_large_cell": 0.31}}], "by_fermi_level_in_HSE06": [{"fermi_level": "the valence band's top", "reaction": "Mg_In(-1) + Si_In(+1) → Mg_In–Si_In(0)", "binding_eV": {"HSE06": 0.32}}, {"fermi_level": "mid-gap", "reaction": "Mg_In(-1) + Si_In(+1) → Mg_In–Si_In(0)", "binding_eV": {"HSE06": 0.32}}, {"fermi_level": "the conduction band's bottom", "reaction": "Mg_In(-1) + Si_In(+1) → Mg_In–Si_In(0)", "binding_eV": {"HSE06": 0.32}}], "between_neutral_defects_in_HSE06": {"binding_eV": {"HSE06": 1.67}, "with_their_carriers_in_the_crystal": ["Mg_In(-1)", "Si_In(+1)"]}, "further_apart_in_r2SCAN": {"charge": 0, "about": "Some pairings beyond nearest neighbours, on the nearest pair's kinds of site, each relaxed once at its spin, with no search. A negative energy means that it's bound more strongly.", "pairings": [{"sites_apart_Å": 5.91, "energy_above_the_nearest_pair_eV": {"r2SCAN": 0.11}}]}}, "stable_charges_in_HSE06": [0], "charge_transition_levels": [], "parts_alone": {"Mg_In": {"stable_charges_in_HSE06": [-1], "charge_transition_levels": []}, "Si_In": {"stable_charges_in_HSE06": [1], "charge_transition_levels": []}}, "states": [{"method": "HSE06, with r²SCAN's change to the finer mesh in its energy", "charge": 0, "stable_for_fermi_levels_eV": [0.0, 1.35], "net_spin_μB": 0, "structure": "One Mg lies on a 4-fold site of In, with 4 P at 2.52 to 2.60 Å. One Si lies on a 4-fold site of In, with 4 P at 2.28 to 2.32 Å. Those two atoms are 4.12 Å apart.", "energy_eV": {"HSE06": 8643.079}, "of_which_Kumagai_Oba_correction_eV": 0, "nearest_atoms": ["Mg -1.46 0.02 1.46", "Si 1.46 -0.02 -1.46", "P 0.12 -1.30 -0.13", "P 2.81 -1.33 -2.81", "P 0.12 1.34 -2.78", "P 2.78 1.34 -0.12", "P -0.05 1.45 2.97", "P -2.97 1.45 0.04", "P -2.93 -1.44 2.93"]}], "search": {"charges_tried": [-2, -1, 0, 1, 2], "r2SCAN_relaxations_in_the_small_cell": 231, "r2SCAN_relaxations_in_the_main_cell": 8, "HSE06_relaxations": 1}, "host_crystal": {"lattice": "relaxed in r²SCAN", "primitive_cell_Å": ["2.9536 -2.9536 0.0000", "-2.9536 0.0000 -2.9536", "2.9536 2.9536 0.0000"], "atoms_Å": ["In 0.0000 0.0000 0.0000", "P 1.4768 -1.4768 -1.4768"], "static_permittivity_in_r2SCAN_xx_yy_zz": [12.7, 12.7, 12.7], "supercells": {"small": {"atoms": 64, "nearest_image_Å": 11.8}, "main": {"atoms": 216, "nearest_image_Å": 17.7, "matrix": [[-3, -6, -3], [-3, 0, 3], [-3, 0, -3]], "k_point": [0.23, -0.23, -0.25]}, "large": {"atoms": 512, "nearest_image_Å": 23.6}}}, "run_times": ["search of many r²SCAN relaxations, four at a time, in the small cell, 9 runs (64 atoms): 757 to 2,867 s each on 16 vCPUs (AMD EPYC).", "r²SCAN relaxation, in the main cell, 10 runs: 4 to 14 s each on one H100.", "HSE06 band edges, in the primitive cell (2 atoms): 10 s on 32 vCPUs (AMD EPYC).", "r²SCAN band edges, in the primitive cell, 2 runs (2 atoms): 5 to 24 s each on 32 vCPUs (AMD EPYC).", "HSE06 relaxation, in the main cell, 2 runs: 12 to 15 s each on one H100.", "r²SCAN single point, in the main cell on 2×2×2 k-points, 6 runs: 9 s each on one H100.", "r²SCAN single point, in the main cell: 4 s on one H100.", "r²SCAN relaxation, in the large cell, 2 runs: 12 to 17 s each on one H100."]}